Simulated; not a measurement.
{"formula": "La4FeSn", "space_group": "Immm", "property": "magnetocrystalline anisotropy and orbital moments", "method": {"name": "r²SCAN with spin–orbit coupling, in the projected form, by second variation, summed by tetrahedra", "program": "dft", "known_error": "On 20 ferromagnetic metals in our tests, given their measured structures and orders, it had the measured easy direction for 16 and the anisotropy constant within a factor of two for 10, but another order can reverse its sign. r²SCAN has no unique form for spins that can tilt. On 60 random magnets with small cells, in the DFT code but with smearing, older PAW data and coarser k-meshes, the spin–orbit part in its multicollinear form, which we trust less, differed from the projected form's by a median of 21%, and had the other sign for 6. In the projected form, second variation came within 10% of self-consistent runs for 56 of the 58 of those that had both."}, "notes": ["These values belong to the calculated collinear order, which may well not be the real one, and another order would have others.", "The anisotropy is for 0 K, and includes the dipolar energy. We haven't tested the orbital moments against measurements.", "An element's sites are numbered as they come in the structure.", "The remaining notes are on the crystal's structure and ground state.", "r²SCAN can give a metal moments that are too large, or that the real one lacks, and can choose the wrong order."], "caution": "The crystal's structure or ground state is in some doubt; see the notes after the results.", "values": {"anisotropy_constant_MJ_per_m3": 0.2, "anisotropy_energy_meV_per_magnetic_atom": 0.23, "easy_axis": "c", "hard_axis": "a", "direction_is_clear_of_the_k_point_error": true, "spin_magnetisation_T": 0.1, "orbital_moments_μB": {"spins along c": {"La1": -0.016, "La2": -0.005, "La3": -0.003, "Fe": 0.032}, "spins along b": {"La1": -0.011, "La2": -0.008, "La3": -0.003, "Fe": 0.033}}}, "structure": {"cell": {"a": 6.189, "b": 7.351, "c": 16.01}, "sites": [["La", "4g", 0, 0.2776, 0], ["La", "4i", 0, 0, 0.1921], ["La", "8l", 0, 0.2366, 0.3799], ["Fe", "4e", 0.3112, 0, 0], ["Sn", "4j", 0.5, 0, 0.3054]], "relaxed_in": "r²SCAN", "starting_structure": "a calculated one from the Alexandria database"}, "ground_state": {"method": "r²SCAN", "program": "dft", "energy_above_hull_meV_per_atom": null, "magnetic_order": "ferromagnetic", "kind_of_order_is_decided_in_this_method": false}, "notes_on_the_results": {"notes": ["Spin–orbit coupling is added to the collinear state by second variation. In r²SCAN the spin moments within atomic spheres are La1 −0.10, La2 0.05, La3 −0.06, Fe 2.25, Sn −0.04 μB.", "The easiest direction is c. Spins along b cost 0.230 meV per magnetic atom more, and along a, the hardest, 0.257. The barrier between the first two is K = 0.203 MJ/m³, to within about 0.010 from the k-points and how they are summed.", "In meV per magnetic atom, the energy along b less that along c is made of +0.243 from spin–orbit coupling in second variation with smearing, −0.016 from removing the smearing and +0.003 from the dipolar fields between the atoms (without a sample's shape). Half the change in each element's spin–orbit energy is La +0.266, Fe +0.001, Sn −0.018. That splits what two elements cause together equally between them, and would add up to the first part if second order were exact.", "Orbital moments are means over a site's atoms, projected on orthogonalised (Löwdin) atomic orbitals, in second variation, and positive where parallel to the atom's spin.", "The anisotropy field 2|K|/M would be 4.9 T and the hardness 4.89, but no field, magnetic hardness or energy product is given as a value where μ₀M is under 0.2 T.", "The dipolar part is summed over the spin density of the run without spin–orbit coupling. It leaves out each atom's field on itself, taking an atom to be all the points that lie nearest to it.", "In its projected form, r²SCAN sees the spin density only along the direction that is being tested, so a tilt of the spins away from that direction has no exchange field.", "The finest k-mesh has 1,080 points. The directions' energies are summed on it by tetrahedra, which have no smearing but converge more slowly with the k-mesh. The density, the spin and orbital moments and the elements' shares have a Gaussian smearing of 0.1 eV. The PAW data and the cutoff, of 561 eV, are the defaults of the DFT code.", "The remaining notes are on the crystal's structure and ground state.", "The crystal's relaxation moved far from the starting structure.", "The crystal's relaxation began in space group C2/m with 12 atoms in the primitive cell, and ended within 0.03 Å of the higher symmetry of space group Immm.", "The magnetic order is undecided, since the lowest states are too close to rank with confidence.", "The energy above the hull isn't given."]}, "run_times": {"this_property": ["r²SCAN single point (12 atoms, 135 k-points, spin-polarised): 1.9 min on 8 vCPUs (Intel Xeon).", "NumPy and SciPy, dipolar sum over the spin density: 11 s on 8 vCPUs (Intel Xeon).", "r²SCAN single point with force-theorem magnetic anisotropy, continued from the converged state (12 atoms, 135 k-points, 1,080-point k-mesh for the non-self-consistent bands, spin-polarised): 10 min on 8 vCPUs (Intel Xeon).", "Together these used 99 vCPU-minutes."]}}